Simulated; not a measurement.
{"fragment": "IrO(MeCp)", "formula": "IrC6H7O", "abbreviations": {"MeCp": "methylcyclopentadienyl, C6H7"}, "face": "Ir(100)", "about": "Part of a network of reactions for the thermal atomic layer deposition of Ir on itself. The slab was cut from the crystal at rev-vdW-DF2's lattice (a = 3.859 Å), and is 7.7 Å thick, with its lowest 60% of atoms held. In rev-vdW-DF2 its surface energy is 22% above that of the lowest face that was tried, (111). In rev-vdW-DF2's tests of this slab with Cl, CO and an adatom, a finer k-mesh than the energies' moved an energy of adsorption by up to 0.009 eV (0.5%), a wider cell (where the site was the same) by 0.02 eV (0.9%), and more held layers by 0.06 eV (3.3%), where the percentages are of those energies' mean size. This face is as it was cut. A real clean Ir(100) takes on a denser, nearly hexagonal top layer, which many adsorbates undo, and which wasn't calculated.", "method": "Plane-wave PAW DFT. rev-vdW-DF2 made the structures and vibrations, from starts that learned potentials proposed, and r²SCAN+rVV10, optB88-vdW and RPBE are single points on those structures. optB88-vdW is close kin to rev-vdW-DF2, so their agreement shows little, and RPBE has no dispersion, so it binds large fragments too weakly. A star marks what is adsorbed. Each fragment is alone in its cell on a clean face, where a film that grows is crowded and rough. Energies are electronic, with no zero-point energy unless they say so. The slab is Ir80, with its lowest 48 atoms held, in a cell of 1.19 nm² by 27.5 Å, with a dipole correction. Its k-mesh is 2×2 shifted for structures and 3×3 shifted for energies, which are extrapolated from a Gaussian smearing of 0.2 eV. Each energy had a search for lower electronic states. rev-vdW-DF2's also tested for a magnet, and the other methods have spin only where it found one. Free molecules and solids were relaxed in rev-vdW-DF2 too, in cells and meshes of their own, and each method has one cutoff for them and the slab. Atoms count as bonded within 1.22 times the sum of their covalent radii plus 0.1 Å, and hollows of different stacking aren't told apart. Wavenumbers are with the slab held still, so by the reduced mass the stretch of a bond to one of its atoms is too low, by up to about half where that atom is much the lighter.", "search": "The learned potential PET-MAD relaxed 112 starts, which were made by docking it at random sites. It then tried 96 changes to the lowest. Another learned potential relaxed 144 more starts. DFT relaxed 6 of the proposed structures. Its state came from none of those searches' starts, but from a second search or a saddle's descent.", "known_errors": ["Against 9 binding energies of H, O and small molecules on Ru, Rh and Ir, derived from measurements, the mean absolute error was 0.33 eV (29% of the mean size) in rev-vdW-DF2, 0.49 (43%) in r²SCAN+rVV10, 0.33 (29%) in optB88-vdW and 0.29 (25%) in RPBE. In rev-vdW-DF2, all of them were too strong. RPBE's error is mostly that of NH₃ and two alkanes, which it binds too weakly or not at all. In rev-vdW-DF2, 7 differences between them of over 0.2 eV (0.61 on average) were 25% off, and 100% had the right sign. So rev-vdW-DF2 missed our pass mark (0.2 eV and 25%, with differences under 50% off and 85% right in sign). Trends between faces are barely tested. No measured case had a halogen, a precursor or a large ligand, or was on Mo or a compound.", "In all 26 whole reactions that were checked against tabulated enthalpies (of metal halides, carbonyls and RuO₄), all four methods put the way from the gaseous precursor to the film too far uphill, by a mean 1.6 to 1.9 eV a molecule (47% to 57% of the mean size). Their spread doesn't show this error, and how it's shared among the steps is unknown.", "A random 75 early fragments were searched again, about three times as hard and from another seed. In rev-vdW-DF2 that found a state over 0.1 eV lower (3% of a mean formation energy) in 6 of them, by at most 0.8 eV. The larger ones among them had had about 50 to 65 starts on PET-MAD, where later ones have 112."], "first_starts_that_became_something_else_on_PET-MAD": {"IrO(cyclo[C(CH3)CCHCHCH])* + H*": 2, "Ir(cyclo[C(CH3)CH(O)CHCHCH])*": 1, "IrO(cyclo[C(CH3)CHCCHCH])* + H*": 1}, "formation_energy_eV": {"reaction": "Ir(solid) + 6 CH4(g) + H2O(g) → IrO(MeCp)* + 9.5 H2(g)", "rev-vdW-DF2": 4.87, "r²SCAN+rVV10": 5.46, "optB88-vdW": 4.87, "RPBE": 7.23, "range": "2.36 eV, 42% of their mean size (0.59 eV without RPBE)", "signs": "agree"}, "in_rev-vdW-DF2": {"bonded": "Ir to 4 Ir; C to 1 Ir (×4)", "bonds_to_the_slab_Å": {"Ir1–Ir(s)": [2.51, 2.52, 2.75, 2.75], "C6–Ir(s)": [2.13], "C7–Ir(s)": [2.21], "C11–Ir(s)": [2.21], "C13–Ir(s)": [2.12]}, "own_bonds_Å": {"C2–C6": 1.52, "C6–C7": 1.5, "Ir1–C9": 2.1, "C7–C9": 1.5, "C9–C11": 1.49, "C6–C13": 1.51, "C11–C13": 1.49, "Ir1–O15": 1.74}, "bader_charge_e": -0.2, "bader_charges_e": {"Ir1": 0.59, "C2": 0.03, "C6": -0.08, "C7": -0.09, "C9": -0.09, "C11": -0.09, "C13": -0.11, "O15": -0.65}, "work_function_eV": {"clean": 5.81, "with_it": 5.21}, "d_band_centre_of_the_bonded_atoms_when_clean_eV": -2.02, "largest_move_of_a_slab_atom_Å": 0.2, "wavenumbers_cm-1": "77 89 108 130 155 163 177 200 225 258 298 352 404 482 579 607 684 732 805 862 864 896 919 930 935 965 988 1001 1009 1076 1160 1194 1204 1246 1291 1348 1416 1419 2895 2912 2960 2988 3006 3029 3042", "poses_and_their_eV_above_it_on_the_structures_mesh": [["Ir to 4 Ir; C to 1 Ir (×4)", 0.0], ["Ir to 4 Ir; O to 2 Ir", 0.51], ["Ir to 4 Ir; O to 2 Ir", 0.53], ["Ir to 4 Ir; O to 1 Ir", 0.74]], "structure_Å": "Ir1 0.00 0.00 1.82; C2 -1.41 5.14 2.98; H3 -1.06 6.17 2.77; H4 -1.13 4.90 4.02; H5 -2.51 5.13 2.90; C6 -0.77 4.14 2.04; C7 -1.20 2.71 2.15; H8 -2.16 2.54 2.65; C9 -0.02 1.94 2.64; H10 -0.02 1.68 3.72; C11 1.18 2.70 2.17; H12 2.14 2.53 2.67; C13 0.74 4.12 2.00; H14 1.26 4.88 2.60; O15 0.00 -0.80 3.36; Ir(s) -1.42 -1.06 0.04; Ir(s) -1.40 1.72 0.19; Ir(s) 1.42 -1.06 0.04; Ir(s) 1.40 1.72 0.20; Ir(s) -1.35 4.44 0.01; Ir(s) 1.36 4.44 0.00"}, "notes_on_the_results": {"doubts": ["It has a ring that lies on the slab, and holds its Ir by only one carbon, so it's well on the way to splitting."]}, "run_times": ["a search for a fragment's poses with the learned potential PET-MAD (95 atoms): 780 s on 16 vCPUs (Intel Xeon).", "relaxations with a learned potential, and not DFT (95 atoms): 18 s on one shared H100.", "rev-vdW-DF2 relaxation of a slab, 7 runs (80 to 95 atoms): 58 to 617 s each on 16 vCPUs (AMD EPYC, Intel Xeon).", "rev-vdW-DF2 single point on a slab, with a search for lower electronic states, 3 runs (80 to 95 atoms): 70 to 650 s each on 16 vCPUs (AMD EPYC, Intel Xeon).", "r²SCAN+rVV10 single point on a slab, with a search for lower electronic states, 2 runs (80 to 95 atoms): 258 to 261 s each on 16 vCPUs (AMD EPYC).", "optB88-vdW single point on a slab, with a search for lower electronic states, 2 runs (80 to 95 atoms): 65 to 132 s each on 16 vCPUs (AMD EPYC, Intel Xeon).", "RPBE single point on a slab, with a search for lower electronic states, 2 runs (80 to 95 atoms): 49 to 109 s each on 16 vCPUs (AMD EPYC).", "rev-vdW-DF2 force constants of an adsorbate by finite differences in the DFT code, 3 runs (95 atoms): 1,406 to 2,618 s each on 16 vCPUs (Intel Xeon)."]}